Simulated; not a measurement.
{"series": "cyclo[C(CHCH2)CCCHCH]*, on the clean faces of conductors", "what_changes": "the face", "about": "These values are gathered from the members' own records, and the series may have further members that aren't given here. A pair of members is compared in the methods that have both. The methods disagree on it if two put it in opposite orders, each by more than any stated margin, and it's otherwise too close to tell if one is within that margin. Signs are counted likewise. A percentage is null where the mean size is within the margin. Agreement between methods doesn't show that they're right.", "quantities": [{"quantity": "the energy of 7 CH4(g) → cyclo[C(CHCH2)CCCHCH]* + 11.5 H2(g), in eV", "methods_and_checks": ["Plane-wave PAW DFT. rev-vdW-DF2 made the structures and vibrations, from starts that learned potentials proposed, and r²SCAN+rVV10, optB88-vdW and RPBE are single points on those structures. optB88-vdW is close kin to rev-vdW-DF2, so their agreement shows little, and RPBE has no dispersion, so it binds large fragments too weakly. A star marks what is adsorbed. Each fragment is alone in its cell on a clean face, where a film that grows is crowded and rough. Energies are electronic, with no zero-point energy unless they say so. Against 9 binding energies of H, O and small molecules on Ru, Rh and Ir, derived from measurements, the mean absolute error was 0.33 eV (29% of the mean size) in rev-vdW-DF2, 0.49 (43%) in r²SCAN+rVV10, 0.33 (29%) in optB88-vdW and 0.29 (25%) in RPBE. In rev-vdW-DF2, all of them were too strong. RPBE's error is mostly that of NH₃ and two alkanes, which it binds too weakly or not at all. In rev-vdW-DF2, 7 differences between them of over 0.2 eV (0.61 on average) were 25% off, and 100% had the right sign. So rev-vdW-DF2 missed our pass mark (0.2 eV and 25%, with differences under 50% off and 85% right in sign). Trends between faces are barely tested. No measured case had a halogen, a precursor or a large ligand, or was on Mo or a compound."], "members": [{"member": "NiAl(100)", "rev-vdW-DF2": 6.37, "r²SCAN+rVV10": 7.32, "optB88-vdW": 6.24, "RPBE": 8.47}, {"member": "NiSi₂(111)", "rev-vdW-DF2": 8.15, "r²SCAN+rVV10": 9.08, "optB88-vdW": 8.13, "RPBE": 10.3}, {"member": "Ru(10-15)", "rev-vdW-DF2": 5.73, "r²SCAN+rVV10": 6.49, "optB88-vdW": 5.89, "RPBE": 8.29}], "agreement": {"margin": 0.05, "all methods but RPBE": {"on_each_member's_sign": {"agree": 3, "disagree": 0}, "on_each_pair's_order": {"agree": 3, "disagree": 0}}, "all methods": {"on_each_member's_sign": {"agree": 3, "disagree": 0}, "on_each_pair's_order": {"agree": 3, "disagree": 0}}, "r²SCAN+rVV10 against rev-vdW-DF2": {"on_each_member's_sign": {"agree": 3, "disagree": 0}, "on_each_pair's_order": {"agree": 3, "disagree": 0}, "mean_difference": 0.88, "mean_absolute_difference_as_percent_of_the_mean_size": 13.0, "mean_absolute_difference_in_changes_between_members_as_percent_of_their_mean_size": 7.9}, "optB88-vdW against rev-vdW-DF2": {"on_each_member's_sign": {"agree": 3, "disagree": 0}, "on_each_pair's_order": {"agree": 3, "disagree": 0}, "mean_difference": 0.00333, "mean_absolute_difference_as_percent_of_the_mean_size": 1.5, "mean_absolute_difference_in_changes_between_members_as_percent_of_their_mean_size": 12.0}, "RPBE against rev-vdW-DF2": {"on_each_member's_sign": {"agree": 3, "disagree": 0}, "on_each_pair's_order": {"agree": 3, "disagree": 0}, "mean_difference": 2.27, "mean_absolute_difference_as_percent_of_the_mean_size": 33.6, "mean_absolute_difference_in_changes_between_members_as_percent_of_their_mean_size": 19.0}}}]}